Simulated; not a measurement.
{"material": "amorphous Ta₀.₈Mg₀.₂O₂.₂ on Si", "family": "amorphous insulators on silicon, germanium and other cubic channels", "design": {"channel": "Si", "host": "Ta", "guest": "Mg", "share": 0.2, "nitrogen": 0}, "what": "one periodic stack of amorphous Ta₀.₈Mg₀.₂O₂.₂ and Si(001), with two interfaces", "formula": "Mg7Ta28O93Si88", "method": "A stack is periodic, with two abrupt interfaces on Si(001), and has no native oxide, interlayer, hydrogen or fixed charge. The insulator has just enough extra anions to take the electrons of the faces' cut bonds. The insulator was melted and quenched between the faces by the learned potential PET-MAD, with every mass set to 25 u, under restraints that keep the channel whole, its back bonds free of anions, the anions apart and the film unpolarised. Then r²SCAN relaxed it for up to about eight steps at one k-point, with the channel's inner planes held, and lined up the two sides by the potentials at their atoms. The insulator's edges are medians over 6 cells of the glass alone, which PET-MAD quenched and r²SCAN relaxed. They are from PBE0 with 1/ε∞ of exact exchange, in one snapshot of PET-MAD's zero-point and 300 K vibrations. The channel's edges are HSE06's at r²SCAN's lattice, with the valence edge raised as spin–orbit coupling raises r²SCAN's. The code is our DFT code, but for the channel's lattice and spin–orbit shift and the glass's ε∞, which are VASP's.", "check_against_measurements": {"summary": "This method failed its check, against internal photoemission from one group on 12 channels and photoemission from seven groups on silicon. Between channels, a change in the insulator's conduction edge over the channel's valence edge was 0.68 eV off (root mean square), where 0.5 was allowed and predicting no change gives 0.70. A change of insulator was 0.69 eV off for electrons, against 0.64, and 0.87 for holes, against 0.92. Without silica, both were about twice as far off as predicting no change. Against internal photoemission, the conduction edges of insulators other than silica lay 0.5 eV too low on silicon, on average, and 0.5 eV too high on germanium. Barriers for holes were 0.7 eV too high on average, and Al₂O₃'s and HfO₂'s on silicon 0.9 to 2.3 eV too high. Nine of the alloy channels weren't compared, SiGe among them. The channel's gap, which the barrier for electrons subtracts, is unchecked, as are the density, the permittivity and the bonds.", "properties": {}}, "caveats": ["The potential feels no long-range field, and it sets where the ions near the interface end up, and so the interface's dipole. Melting eight pairs again in r²SCAN moved their mean barriers by up to 0.7 eV, and the standard errors leave that out.", "A stack has a gap if r²SCAN gives it over 0.3 eV at its one k-point. The others are averaged in, and the mean is unsound if they are the majority.", "By our own rule, a cell is partly crystallised if its cations' strongest Bragg peak is over half a perfect crystal's. Glassy ones have 0.15 to 0.4 of it, and some lie between.", "The hybrid's gaps of these glasses can miss those of real films by about 2 eV either way. Silica's is 9.9 eV against a measured 8.9 (Afanas'ev and Stesmans, 2000)."], "against_photoemission": "This very pair wasn't compared. In the check's Ta₂O₅ on Si, the barrier for holes is 0.53 eV above one group's measured value. This design may miss by another amount.", "this_stack": {"electron_barrier_ev": 1.029, "hole_barrier_ev": 3.765, "r2scan_gap_at_one_k_point_ev": 1.275}, "mean_of_all_stacks": {"electron_barrier_ev": 0.893, "hole_barrier_ev": 3.902, "percent_with_a_gap": 90.0}, "partly_crystallised": false, "strongest_bragg_peak_of_the_cations": 0.399, "mean_atom_of_the_channel_faces": {"bonds_to_insulator_anions": 2.062, "bonds_to_insulator_cations": 0.0, "bonds_along_the_face": 0.0, "share_with_under_four_bonds": 0.0}, "largest_force_left_ev_angstrom": 0.13, "quench_ps": 13.8, "structure_from_learned_potential": {"lattice_angstrom": [[10.88, 0.0, 0.0], [0.0, 10.88, 0.0], [0.0, 0.0, 30.912]], "sites_fractional": [["Si", 0.0127, 0.024, 0.4377], ["Si", 0.2268, 0.225, 0.4377], ["Si", 0.0053, 0.5161, 0.4456], ["Si", 0.2135, 0.7223, 0.4353], ["Si", 0.5157, 0.0302, 0.4454], ["Si", 0.7297, 0.224, 0.4359], ["Si", 0.5253, 0.5109, 0.4401], ["Si", 0.7137, 0.7359, 0.4439], ["Si", 0.1174, 0.3771, 0.3992], ["Si", 0.3765, 0.125, 0.3962], ["Si", 0.1194, 0.8769, 0.3953], ["Si", 0.3707, 0.6159, 0.3979], ["Si", 0.6258, 0.372, 0.3944], ["Si", 0.869, 0.1185, 0.3924], ["Si", 0.6152, 0.8803, 0.3992], ["Si", 0.8655, 0.6267, 0.4009], ["Si", 0.9971, 0.2515, 0.3525], ["Si", 0.2515, 0.998, 0.3523], ["Si", 0.9932, 0.7472, 0.3535], ["Si", 0.2466, 0.4945, 0.3528], ["Si", 0.4975, 0.2502, 0.3514], ["Si", 0.7443, 0.9919, 0.3514], ["Si", 0.4941, 0.7497, 0.3541], ["Si", 0.7517, 0.5008, 0.3527], ["Si", 0.125, 0.125, 0.308], ["Si", 0.375, 0.375, 0.308], ["Si", 0.125, 0.625, 0.308], ["Si", 0.375, 0.875, 0.308], ["Si", 0.625, 0.125, 0.308], ["Si", 0.875, 0.375, 0.308], ["Si", 0.625, 0.625, 0.308], ["Si", 0.875, 0.875, 0.308], ["Si", 0.0, 0.0, 0.264], ["Si", 0.25, 0.25, 0.264], ["Si", 0.0, 0.5, 0.264], ["Si", 0.25, 0.75, 0.264], ["Si", 0.5, 0.0, 0.264], ["Si", 0.75, 0.25, 0.264], ["Si", 0.5, 0.5, 0.264], ["Si", 0.75, 0.75, 0.264], ["Si", 0.125, 0.375, 0.22], ["Si", 0.375, 0.125, 0.22], ["Si", 0.125, 0.875, 0.22], ["Si", 0.375, 0.625, 0.22], ["Si", 0.625, 0.375, 0.22], ["Si", 0.875, 0.125, 0.22], ["Si", 0.625, 0.875, 0.22], ["Si", 0.875, 0.625, 0.22], ["Si", 0.0, 0.25, 0.176], ["Si", 0.25, 0.0, 0.176], ["Si", 0.0, 0.75, 0.176], ["Si", 0.25, 0.5, 0.176], ["Si", 0.5, 0.25, 0.176], ["Si", 0.75, 0.0, 0.176], ["Si", 0.5, 0.75, 0.176], ["Si", 0.75, 0.5, 0.176], ["Si", 0.125, 0.125, 0.132], ["Si", 0.375, 0.375, 0.132], ["Si", 0.125, 0.625, 0.132], ["Si", 0.375, 0.875, 0.132], ["Si", 0.625, 0.125, 0.132], ["Si", 0.875, 0.375, 0.132], ["Si", 0.625, 0.625, 0.132], ["Si", 0.875, 0.875, 0.132], ["Si", 0.9943, 0.0036, 0.0885], ["Si", 0.2514, 0.2504, 0.0879], ["Si", 0.9965, 0.5006, 0.088], ["Si", 0.2496, 0.7538, 0.0878], ["Si", 0.4998, 0.0028, 0.0862], ["Si", 0.7487, 0.2533, 0.0862], ["Si", 0.5005, 0.4987, 0.0883], ["Si", 0.7475, 0.7565, 0.0872], ["Si", 0.1253, 0.3766, 0.0455], ["Si", 0.3746, 0.128, 0.0415], ["Si", 0.1196, 0.8815, 0.0454], ["Si", 0.3743, 0.6231, 0.0457], ["Si", 0.6273, 0.382, 0.0414], ["Si", 0.8744, 0.1283, 0.0427], ["Si", 0.6312, 0.8876, 0.0408], ["Si", 0.8734, 0.6301, 0.0446], ["Si", 0.0206, 0.2364, 0.0017], ["Si", 0.2181, 0.0256, 0.0012], ["Si", 0.0218, 0.7317, 0.0024], ["Si", 0.2299, 0.5172, 0.0016], ["Si", 0.4784, 0.28, 0.9998], ["Si", 0.7555, 0.0168, 0.9921], ["Si", 0.5169, 0.7356, 0.0055], ["Si", 0.7295, 0.5357, 0.999], ["Ta", 0.7223, 0.6906, 0.6616], ["O", 0.7407, 0.8096, 0.6221], ["O", 0.9403, 0.4684, 0.8703], ["O", 0.6976, 0.9971, 0.5493], ["O", 0.2932, 0.2626, 0.4837], ["O", 0.9795, 0.1824, 0.538], ["O", 0.4159, 0.854, 0.6382], ["O", 0.1201, 0.1314, 0.9851], ["O", 0.19, 0.4284, 0.8035], ["O", 0.5724, 0.9417, 0.9183], ["O", 0.6675, 0.1148, 0.9659], ["O", 0.7412, 0.2854, 0.5534], ["Mg", 0.357, 0.2538, 0.7312], ["O", 0.7078, 0.5127, 0.7706], ["O", 0.2424, 0.1457, 0.6192], ["Ta", 0.3793, 0.4262, 0.9247], ["Ta", 0.4383, 0.7126, 0.6016], ["Mg", 0.5409, 0.1871, 0.8009], ["O", 0.3846, 0.5669, 0.5584], ["Ta", 0.3973, 0.9022, 0.9221], ["O", 0.9109, 0.8569, 0.557], ["O", 0.2872, 0.4179, 0.711], ["O", 0.7335, 0.2676, 0.7913], ["O", 0.0105, 0.2592, 0.6471], ["O", 0.5461, 0.2424, 0.7348], ["Mg", 0.6263, 0.1554, 0.5341], ["O", 0.1545, 0.7989, 0.6949], ["Ta", 0.5684, 0.6136, 0.7573], ["O", 0.4855, 0.1039, 0.6257], ["O", 0.3703, 0.3823, 0.9895], ["O", 0.6181, 0.6224, 0.453], ["O", 0.0049, 0.0253, 0.6079], ["Ta", 0.0963, 0.0826, 0.7638], ["Ta", 0.7987, 0.0995, 0.827], ["O", 0.7793, 0.3273, 0.6933], ["O", 0.1612, 0.9759, 0.5353], ["Ta", 0.5557, 0.9241, 0.7636], ["O", 0.0283, 0.6814, 0.6284], ["O", 0.2774, 0.7303, 0.8037], ["O", 0.4706, 0.5474, 0.804], ["Ta", 0.4429, 0.9982, 0.6727], ["O", 0.9622, 0.3045, 0.959], ["O", 0.4529, 0.9887, 0.4895], ["O", 0.632, 0.65, 0.9878], ["Ta", 0.3991, 0.5116, 0.6798], ["O", 0.1353, 0.2932, 0.8836], ["O", 0.9866, 0.7664, 0.9533], ["Ta", 0.0344, 0.6662, 0.6883], ["O", 0.7355, 0.8022, 0.4902], ["O", 0.0363, 0.858, 0.8724], ["O", 0.0644, 0.0489, 0.7036], ["Ta", 0.9007, 0.8498, 0.9075], ["O", 0.8397, 0.9531, 0.9551], ["Mg", 0.8985, 0.3949, 0.6528], ["O", 0.0835, 0.6315, 0.5492], ["O", 0.2523, 0.5008, 0.4952], ["Ta", 0.3844, 0.2426, 0.606], ["O", 0.0989, 0.6356, 0.4524], ["Ta", 0.9341, 0.6006, 0.5827], ["O", 0.1804, 0.1361, 0.8167], ["Ta", 0.1025, 0.4303, 0.7476], ["O", 0.5398, 0.7672, 0.7928], ["O", 0.3078, 0.784, 0.5643], ["O", 0.3985, 0.0771, 0.9047], ["O", 0.4941, 0.4371, 0.4847], ["Ta", 0.678, 0.3482, 0.7382], ["O", 0.3301, 0.1017, 0.6984], ["Ta", 0.7322, 0.8338, 0.5513], ["O", 0.816, 0.2796, 0.4731], ["O", 0.4726, 0.2496, 0.5515], ["O", 0.335, 0.5535, 0.8789], ["O", 0.7929, 0.7211, 0.8954], ["Ta", 0.5654, 0.1167, 0.9137], ["O", 0.3953, 0.642, 0.7267], ["Ta", 0.2536, 0.2913, 0.8321], ["O", 0.3294, 0.8287, 0.8736], ["O", 0.1402, 0.6168, 0.742], ["O", 0.126, 0.6277, 0.0024], ["O", 0.7689, 0.5036, 0.9495], ["O", 0.6982, 0.005, 0.7872], ["O", 0.9508, 0.9827, 0.4828], ["O", 0.9619, 0.4594, 0.4917], ["O", 0.3835, 0.2683, 0.7942], ["Ta", 0.2438, 0.6441, 0.5308], ["O", 0.1647, 0.919, 0.7731], ["Mg", 0.3191, 0.915, 0.5183], ["O", 0.319, 0.6099, 0.6402], ["O", 0.3717, 0.3152, 0.8777], ["Mg", 0.1795, 0.8622, 0.8362], ["O", 0.5258, 0.5069, 0.9296], ["O", 0.7995, 0.6483, 0.5535], ["O", 0.5651, 0.7675, 0.5657], ["Ta", 0.6726, 0.588, 0.9034], ["O", 0.5573, 0.6299, 0.6427], ["O", 0.4363, 0.3628, 0.6447], ["O", 0.5036, 0.2632, 0.9462], ["O", 0.5455, 0.6977, 0.8788], ["O", 0.1217, 0.1232, 0.4497], ["Mg", 0.8253, 0.4378, 0.8185], ["Ta", 0.9766, 0.328, 0.8975], ["O", 0.3929, 0.8775, 0.7276], ["O", 0.1391, 0.2514, 0.7433], ["Ta", 0.2612, 0.7705, 0.7426], ["Ta", 0.3601, 0.3818, 0.5207], ["O", 0.6237, 0.1355, 0.462], ["O", 0.9387, 0.4283, 0.5799], ["O", 0.8771, 0.7168, 0.7003], ["O", 0.2743, 0.3496, 0.5735], ["O", 0.4411, 0.7789, 0.9626], ["O", 0.8182, 0.5605, 0.637], ["O", 0.2651, 0.9518, 0.9583], ["O", 0.6312, 0.1524, 0.8588], ["O", 0.0267, 0.487, 0.6898], ["O", 0.2334, 0.4994, 0.9484], ["O", 0.5865, 0.9915, 0.7054], ["Ta", 0.0892, 0.1175, 0.6475], ["Ta", 0.4077, 0.6648, 0.8437], ["O", 0.4597, 0.0235, 0.7942], ["O", 0.2699, 0.7635, 0.4836], ["O", 0.8221, 0.9767, 0.8664], ["O", 0.6951, 0.4878, 0.8592], ["O", 0.5577, 0.48, 0.7127], ["Ta", 0.8868, 0.3225, 0.5286], ["Ta", 0.0011, 0.002, 0.5435], ["O", 0.9416, 0.0842, 0.7887], ["O", 0.9551, 0.424, 0.7731], ["O", 0.8782, 0.2219, 0.8652], ["O", 0.6417, 0.7323, 0.7178]]}, "structure_after_r2scan": {"lattice_angstrom": [[10.88, 0.0, 0.0], [0.0, 10.88, 0.0], [0.0, 0.0, 30.912]], "sites_fractional": [["Si", 0.015, 0.0237, 0.437], ["Si", 0.2268, 0.226, 0.4362], ["Si", 0.008, 0.5186, 0.4453], ["Si", 0.2172, 0.723, 0.4345], ["Si", 0.5182, 0.0323, 0.4446], ["Si", 0.734, 0.2253, 0.4338], ["Si", 0.527, 0.5117, 0.4395], ["Si", 0.7153, 0.7355, 0.4432], ["Si", 0.1179, 0.3792, 0.3991], ["Si", 0.3779, 0.1267, 0.3959], ["Si", 0.1218, 0.8773, 0.3953], ["Si", 0.372, 0.6155, 0.3976], ["Si", 0.6273, 0.3739, 0.394], ["Si", 0.8712, 0.117, 0.3916], ["Si", 0.6166, 0.8804, 0.3994], ["Si", 0.8676, 0.6283, 0.4012], ["Si", 0.9985, 0.252, 0.3522], ["Si", 0.2526, 0.9991, 0.3519], ["Si", 0.9947, 0.7476, 0.3533], ["Si", 0.2472, 0.495, 0.3524], ["Si", 0.499, 0.2513, 0.3511], ["Si", 0.7444, 0.9917, 0.3509], ["Si", 0.4955, 0.7498, 0.3538], ["Si", 0.7535, 0.5025, 0.3524], ["Si", 0.125, 0.125, 0.308], ["Si", 0.375, 0.375, 0.308], ["Si", 0.125, 0.625, 0.308], ["Si", 0.375, 0.875, 0.308], ["Si", 0.625, 0.125, 0.308], ["Si", 0.875, 0.375, 0.308], ["Si", 0.625, 0.625, 0.308], ["Si", 0.875, 0.875, 0.308], ["Si", 0.0, 0.0, 0.264], ["Si", 0.25, 0.25, 0.264], ["Si", 0.0, 0.5, 0.264], ["Si", 0.25, 0.75, 0.264], ["Si", 0.5, 0.0, 0.264], ["Si", 0.75, 0.25, 0.264], ["Si", 0.5, 0.5, 0.264], ["Si", 0.75, 0.75, 0.264], ["Si", 0.125, 0.375, 0.22], ["Si", 0.375, 0.125, 0.22], ["Si", 0.125, 0.875, 0.22], ["Si", 0.375, 0.625, 0.22], ["Si", 0.625, 0.375, 0.22], ["Si", 0.875, 0.125, 0.22], ["Si", 0.625, 0.875, 0.22], ["Si", 0.875, 0.625, 0.22], ["Si", 0.0, 0.25, 0.176], ["Si", 0.25, 0.0, 0.176], ["Si", 0.0, 0.75, 0.176], ["Si", 0.25, 0.5, 0.176], ["Si", 0.5, 0.25, 0.176], ["Si", 0.75, 0.0, 0.176], ["Si", 0.5, 0.75, 0.176], ["Si", 0.75, 0.5, 0.176], ["Si", 0.125, 0.125, 0.132], ["Si", 0.375, 0.375, 0.132], ["Si", 0.125, 0.625, 0.132], ["Si", 0.375, 0.875, 0.132], ["Si", 0.625, 0.125, 0.132], ["Si", 0.875, 0.375, 0.132], ["Si", 0.625, 0.625, 0.132], ["Si", 0.875, 0.875, 0.132], ["Si", 0.9967, 0.0015, 0.0886], ["Si", 0.2533, 0.2486, 0.0879], ["Si", 0.9991, 0.4982, 0.0882], ["Si", 0.2521, 0.7514, 0.088], ["Si", 0.5026, 0.0003, 0.0863], ["Si", 0.7516, 0.2504, 0.0866], ["Si", 0.5025, 0.4966, 0.0884], ["Si", 0.7492, 0.7547, 0.0872], ["Si", 0.1281, 0.3744, 0.0453], ["Si", 0.3775, 0.1247, 0.0416], ["Si", 0.123, 0.8792, 0.0457], ["Si", 0.3769, 0.6207, 0.0456], ["Si", 0.6312, 0.3789, 0.0417], ["Si", 0.8773, 0.1259, 0.0425], ["Si", 0.6335, 0.8855, 0.0402], ["Si", 0.8764, 0.6277, 0.0449], ["Si", 0.0241, 0.2333, 0.0019], ["Si", 0.2214, 0.0232, 0.0019], ["Si", 0.0268, 0.728, 0.0037], ["Si", 0.2346, 0.5136, 0.002], ["Si", 0.4821, 0.2768, 0.0009], ["Si", 0.7607, 0.0125, 0.9922], ["Si", 0.5202, 0.732, 0.0057], ["Si", 0.7326, 0.5327, 0.0002], ["Ta", 0.7295, 0.6849, 0.6619], ["O", 0.7479, 0.8045, 0.6227], ["O", 0.9469, 0.4659, 0.8702], ["O", 0.7011, 0.9923, 0.5494], ["O", 0.2932, 0.2626, 0.4827], ["O", 0.9815, 0.1802, 0.5374], ["O", 0.4232, 0.8494, 0.6376], ["O", 0.1242, 0.1288, 0.9851], ["O", 0.1999, 0.4224, 0.8035], ["O", 0.5759, 0.9393, 0.9221], ["O", 0.677, 0.1141, 0.9658], ["O", 0.742, 0.2804, 0.5496], ["Mg", 0.3614, 0.2446, 0.7323], ["O", 0.7142, 0.504, 0.77], ["O", 0.2533, 0.1414, 0.618], ["Ta", 0.3862, 0.4223, 0.9257], ["Ta", 0.4445, 0.7073, 0.6011], ["Mg", 0.552, 0.1831, 0.7999], ["O", 0.3891, 0.5677, 0.558], ["Ta", 0.4004, 0.899, 0.9229], ["O", 0.917, 0.8561, 0.557], ["O", 0.2958, 0.41, 0.7104], ["O", 0.7365, 0.2586, 0.7904], ["O", 0.0254, 0.2544, 0.6487], ["O", 0.5505, 0.2389, 0.7332], ["Mg", 0.6276, 0.1476, 0.5307], ["O", 0.1626, 0.7885, 0.6953], ["Ta", 0.5751, 0.6079, 0.7576], ["O", 0.495, 0.1005, 0.6255], ["O", 0.3755, 0.3804, 0.9903], ["O", 0.6181, 0.6239, 0.4533], ["O", 0.0171, 0.0247, 0.6076], ["Ta", 0.1045, 0.0734, 0.7645], ["Ta", 0.8055, 0.0926, 0.8276], ["O", 0.7872, 0.3203, 0.6922], ["O", 0.1674, 0.975, 0.5341], ["Ta", 0.5672, 0.9175, 0.7622], ["O", 0.0361, 0.6706, 0.6288], ["O", 0.2849, 0.7215, 0.8035], ["O", 0.4801, 0.5428, 0.8046], ["Ta", 0.4509, 0.994, 0.6717], ["O", 0.9673, 0.3, 0.9586], ["O", 0.4611, 0.9944, 0.4905], ["O", 0.6353, 0.646, 0.9882], ["Ta", 0.4077, 0.5033, 0.6792], ["O", 0.138, 0.2856, 0.8816], ["O", 0.9927, 0.7607, 0.9541], ["Ta", 0.041, 0.6575, 0.6888], ["O", 0.7404, 0.7993, 0.4901], ["O", 0.0427, 0.8512, 0.8725], ["O", 0.0724, 0.0427, 0.7044], ["Ta", 0.9085, 0.8423, 0.9084], ["O", 0.845, 0.9473, 0.9553], ["Mg", 0.9075, 0.3871, 0.6519], ["O", 0.09, 0.629, 0.5492], ["O", 0.2587, 0.5005, 0.4948], ["Ta", 0.3942, 0.2391, 0.6046], ["O", 0.1032, 0.6373, 0.4531], ["Ta", 0.9418, 0.5935, 0.5824], ["O", 0.1932, 0.1262, 0.8163], ["Ta", 0.1101, 0.4221, 0.7481], ["O", 0.5461, 0.7622, 0.7928], ["O", 0.3159, 0.7831, 0.5637], ["O", 0.4052, 0.0732, 0.9047], ["O", 0.4993, 0.4351, 0.4842], ["Ta", 0.6851, 0.3413, 0.7368], ["O", 0.3347, 0.094, 0.6978], ["Ta", 0.7393, 0.8299, 0.5511], ["O", 0.8255, 0.2788, 0.4702], ["O", 0.4781, 0.2446, 0.5498], ["O", 0.345, 0.5513, 0.8794], ["O", 0.8013, 0.7138, 0.8954], ["Ta", 0.5717, 0.1131, 0.9145], ["O", 0.4041, 0.6337, 0.7268], ["Ta", 0.2615, 0.2842, 0.8321], ["O", 0.3395, 0.8252, 0.8727], ["O", 0.1471, 0.6078, 0.7427], ["O", 0.1319, 0.6253, 0.0021], ["O", 0.7746, 0.499, 0.9507], ["O", 0.7092, 0.9953, 0.7869], ["O", 0.9551, 0.9813, 0.4826], ["O", 0.9644, 0.4618, 0.4916], ["O", 0.3938, 0.2627, 0.7951], ["Ta", 0.2488, 0.6456, 0.5294], ["O", 0.1724, 0.9093, 0.7731], ["Mg", 0.3267, 0.9152, 0.5179], ["O", 0.3274, 0.6042, 0.6405], ["O", 0.3755, 0.3113, 0.8786], ["Mg", 0.1863, 0.8523, 0.8365], ["O", 0.5332, 0.5029, 0.9299], ["O", 0.808, 0.6442, 0.5536], ["O", 0.5738, 0.7608, 0.566], ["Ta", 0.6818, 0.5799, 0.9038], ["O", 0.5652, 0.626, 0.6422], ["O", 0.4484, 0.3598, 0.643], ["O", 0.5072, 0.2589, 0.9472], ["O", 0.5563, 0.6924, 0.879], ["O", 0.1223, 0.1245, 0.449], ["Mg", 0.8311, 0.426, 0.8188], ["Ta", 0.9815, 0.325, 0.8972], ["O", 0.4009, 0.8698, 0.7271], ["O", 0.1506, 0.2439, 0.7439], ["Ta", 0.2704, 0.7629, 0.7428], ["Ta", 0.3645, 0.3787, 0.5192], ["O", 0.6285, 0.1372, 0.4602], ["O", 0.9431, 0.4214, 0.5798], ["O", 0.8849, 0.7107, 0.7008], ["O", 0.2841, 0.3483, 0.5732], ["O", 0.4434, 0.7732, 0.9625], ["O", 0.8237, 0.5546, 0.6372], ["O", 0.2685, 0.9492, 0.9587], ["O", 0.6378, 0.1419, 0.8585], ["O", 0.0328, 0.4783, 0.6906], ["O", 0.239, 0.4952, 0.9485], ["O", 0.5946, 0.986, 0.7041], ["Ta", 0.1021, 0.1117, 0.6482], ["Ta", 0.418, 0.6622, 0.8443], ["O", 0.4708, 0.0207, 0.791], ["O", 0.2779, 0.7645, 0.4825], ["O", 0.8313, 0.9721, 0.867], ["O", 0.702, 0.478, 0.8598], ["O", 0.5676, 0.4766, 0.7117], ["Ta", 0.8886, 0.32, 0.5267], ["Ta", 0.0075, 0.001, 0.5429], ["O", 0.9501, 0.0778, 0.7897], ["O", 0.9632, 0.4113, 0.7739], ["O", 0.8814, 0.222, 0.8635], ["O", 0.6492, 0.7292, 0.7185]]}, "definitions": "The barrier for holes is the channel's valence edge less the insulator's, and that for electrons is the insulator's conduction edge less the channel's. By our own rule, the glass's valence edge passes over one filled level for every 20 anions, which in oxides usually puts it 0.2 to 0.7 eV under the highest, and with nitrogen can put it further. Its conduction edge passes over up to as many empty levels that are spread over fewer than ten atoms.", "run_times": ["r²SCAN and HSE06 on the channel's crystal in our DFT code (8 atoms): 26 s on 16 vCPUs (Intel Xeon).", "melt, quench and vibrations of the glass with PET-MAD, 6 runs (96 atoms): 1,979 to 2,067 s each on 4 vCPUs (AMD EPYC).", "r²SCAN relaxation of the glass in our DFT code, 6 runs (96 atoms): 147 to 316 s each on 16 vCPUs (AMD EPYC).", "levels of the glass in our DFT code, once with HSE06 and twice with dielectric-dependent PBE0, 6 runs (96 atoms): 260 to 437 s each on 16 vCPUs (AMD EPYC, Intel Xeon).", "melt and quench of the insulator on the channel with PET-MAD, 10 runs (216 atoms): 671 to 1,313 s each on 16 vCPUs (AMD EPYC).", "r²SCAN relaxation of the stack in our DFT code, 10 runs (216 atoms): 101 to 351 s each on 16 vCPUs (AMD EPYC, Intel Xeon)."]}